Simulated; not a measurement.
{"material": "amorphous B₅₆Si₄₄ oxide", "family": "silicate glasses and oxynitrides", "design": {"base": "Si", "second": "B", "second_percent": 56, "third": null, "third_percent": 0, "fourth": null, "fourth_percent": 0, "nitrogen": 0}, "nominal_atomic_percent": {"B": 20.59, "O": 63.24, "Si": 16.18}, "method": "One cell of this glass, which learned potentials quenched from the melt and DFT then relaxed. One cell's values scatter about the glass's. Springs kept the hot anions from pairing. So fast a quench leaves more disorder than a real glass has, and the composition may really crystallise or unmix. VASP then calculated the cells in r²SCAN+rVV10 at one k-point, without spin. A learned potential proposes how the ions follow a strain or a field, and directions in which it slides are pinned. That can leave one cell's modulus a fifth too high. The moduli are Voigt's averages, an upper bound. Neighbours are counted within 1.32 times the cation's usual distance to its three nearest anions, and their means are over the cations. The mean bond length averages each kind of bond's median. The formation energy is from the elements' crystals and molecules, with no correction. The electrons' responses are plain r²SCAN's. The spectrum is of independent electrons on a finer mesh, with the empty bands raised by HSE06's shift. Tauc's line is fitted where α is 30,000 to 200,000 per cm, and no gap is given where it ends well below the cells' lowest transitions. The index is at 633 nm, from ε∞ in a finite field, with that spectrum's dispersion.", "check_against_measurements": {"summary": "Against measurements on dense films and bulk glasses of oxides and oxynitrides, this method's mean error, and its root-mean-square error in a change, were: density 1% low and 5% (45 cases); Young's modulus 18% low and 21% (29 cases); index 1% high and 3% (34 cases); dielectric constant κ 3% low and 37% (76 cases); Tauc gap 13% low and 23% (31 cases, and 1 with no value). Over amorphous materials of all sorts, they were 1% high and 2% for 50 bond lengths, and 1% high and 13% for 53 coordination numbers. No formation energy or thermal conductivity was compared.", "properties": {"density": {"bar": "met", "least_change_taken_as_resolved": "12%"}, "Young's modulus": {"bar": "missed, with an error in a change of 21% (23% among films), against a bar of 11% and 64% for predicting no change", "least_change_taken_as_resolved": "26%"}, "refractive index": {"bar": "missed, with an error in a change of 4.1% among films, against a bar of 3.5% and 19% for predicting no change", "least_change_taken_as_resolved": "7%"}, "dielectric constant κ": {"bar": "missed, with an error in a change of 37% (45% among films), against a bar of 15% and 90% for predicting no change", "least_change_taken_as_resolved": "57%"}, "Tauc gap": {"bar": "missed, with an error in a change of 23%, against a bar of 9% and 39% for predicting no change", "least_change_taken_as_resolved": "26%"}, "mean bond length": {"bar": "missed, with an error in a change of 2.7% among films, against a bar of 2% and 22% for predicting no change", "least_change_taken_as_resolved": "4%"}, "mean coordination number": {"bar": "missed, with an error in a change of 13% (15% among films), against a bar of 10% and 69% for predicting no change", "least_change_taken_as_resolved": "17%"}}}, "atoms_in_the_cell": {"B": 20, "O": 62, "Si": 16}, "density_g_per_cm3": 2.042, "youngs_modulus_gpa": 41.837, "mean_coordination": 3.417, "mean_bond_length_angstrom": 1.498, "formation_energy_ev_per_atom": -2.736, "bulk_modulus_gpa": 26.012, "shear_modulus_gpa": 16.98, "failures": [], "structure_from_the_learned_potential": {"cubic_cell_side_angstrom": 11.026, "positions_angstrom": {"B": [[3.878, 0.98, 2.861], [5.867, 3.938, 2.531], [5.698, 8.249, 8.014], [7.473, 6.438, 1.373], [8.803, 2.569, 3.847], [2.92, 10.438, 4.379], [0.381, 8.778, 1.56], [6.008, 7.968, 2.726], [3.289, 1.283, 0.425], [6.635, 2.676, 0.553], [2.22, 7.229, 1.229], [8.726, 1.272, 8.482], [1.022, 4.356, 1.063], [4.881, 10.564, 8.963], [6.382, 9.952, 1.431], [0.712, 10.289, 5.425], [8.986, 4.225, 5.631], [2.617, 3.283, 4.461], [10.458, 3.842, 10.381], [4.968, 2.873, 7.163]], "O": [[10.205, 9.497, 8.067], [8.28, 9.749, 3.697], [0.939, 10.876, 6.629], [3.517, 4.19, 4.709], [3.867, 4.825, 10.519], [6.486, 0.222, 5.031], [7.724, 5.066, 9.202], [2.665, 0.095, 0.157], [10.624, 9.463, 2.428], [10.18, 3.944, 9.06], [8.56, 5.695, 1.706], [2.291, 4.28, 1.539], [9.344, 5.288, 4.853], [9.889, 1.102, 7.8], [8.787, 4.5, 6.942], [0.057, 4.901, 1.866], [9.275, 3.366, 2.874], [5.684, 8.304, 4.01], [5.717, 8.801, 1.692], [1.579, 8.192, 1.959], [9.879, 7.236, 6.704], [7.557, 7.121, 5.525], [6.748, 3.188, 1.819], [5.508, 9.376, 8.75], [5.832, 3.214, 10.639], [3.347, 2.228, 10.476], [4.59, 1.594, 3.884], [0.725, 3.883, 10.831], [3.856, 10.613, 5.362], [8.777, 2.971, 5.155], [0.926, 0.207, 9.162], [8.064, 2.477, 8.512], [1.716, 9.86, 4.618], [3.393, 6.644, 1.592], [10.989, 8.682, 0.256], [6.969, 10.063, 0.208], [5.095, 6.136, 5.257], [1.742, 2.443, 4.293], [8.591, 7.605, 9.022], [6.731, 6.835, 2.469], [6.098, 7.098, 8.649], [6.096, 4.066, 3.873], [5.597, 0.532, 9.586], [3.562, 10.774, 8.704], [8.406, 1.309, 3.54], [8.216, 0.216, 9.189], [9.419, 3.73, 0.249], [2.077, 8.956, 9.741], [4.857, 1.612, 6.633], [0.143, 7.263, 8.984], [1.675, 6.76, 0.045], [6.446, 10.952, 2.377], [4.484, 3.22, 8.38], [7.137, 6.759, 0.09], [3.909, 1.556, 1.623], [5.529, 8.318, 6.662], [7.382, 1.587, 0.262], [10.445, 10.09, 5.039], [5.54, 3.854, 6.401], [9.769, 7.683, 4.124], [3.151, 10.881, 3.096], [4.822, 4.574, 1.972]], "Si": [[4.973, 0.76, 5.256], [7.394, 6.626, 9.512], [9.923, 7.912, 8.163], [9.131, 6.825, 5.327], [8.668, 3.988, 8.45], [9.534, 4.425, 1.726], [2.297, 10.561, 9.686], [7.397, 0.079, 3.687], [5.087, 4.564, 5.036], [4.379, 3.37, 9.974], [9.818, 9.26, 3.803], [3.605, 5.098, 1.079], [7.054, 0.355, 10.304], [5.995, 7.464, 5.369], [10.97, 10.917, 7.908], [0.935, 7.917, 10.209]]}}, "structure_relaxed_by_dft": {"cubic_cell_side_angstrom": 11.046, "positions_angstrom": {"B": [[3.904, 0.978, 2.87], [5.883, 3.954, 2.541], [5.717, 8.275, 8.026], [7.489, 6.438, 1.378], [8.812, 2.564, 3.84], [2.928, 10.461, 4.39], [0.383, 8.792, 1.568], [6.008, 7.969, 2.725], [3.314, 1.295, 0.431], [6.658, 2.685, 0.562], [2.235, 7.248, 1.236], [8.732, 1.272, 8.511], [1.028, 4.371, 1.047], [4.885, 10.592, 8.984], [6.376, 9.961, 1.44], [0.7, 10.314, 5.431], [8.993, 4.222, 5.639], [2.631, 3.286, 4.451], [10.474, 3.859, 10.388], [4.991, 2.873, 7.187]], "O": [[10.221, 9.516, 8.08], [8.291, 9.766, 3.684], [0.917, 10.908, 6.636], [3.523, 4.198, 4.713], [3.901, 4.847, 10.537], [6.497, 0.205, 5.041], [7.722, 5.079, 9.209], [2.677, 0.111, 0.151], [10.637, 9.468, 2.435], [10.177, 3.965, 9.067], [8.581, 5.7, 1.716], [2.299, 4.3, 1.523], [9.372, 5.292, 4.875], [9.898, 1.102, 7.827], [8.764, 4.493, 6.948], [0.059, 4.906, 1.857], [9.3, 3.361, 2.87], [5.692, 8.309, 4.012], [5.715, 8.802, 1.687], [1.581, 8.203, 1.97], [9.882, 7.248, 6.724], [7.569, 7.12, 5.521], [6.768, 3.206, 1.828], [5.514, 9.411, 8.744], [5.863, 3.226, 10.66], [3.372, 2.252, 10.512], [4.603, 1.597, 3.907], [0.727, 3.908, 10.829], [3.859, 10.638, 5.38], [8.79, 2.967, 5.153], [0.924, 0.206, 9.178], [8.07, 2.479, 8.542], [1.71, 9.904, 4.621], [3.413, 6.66, 1.59], [11.015, 8.698, 0.258], [6.972, 10.084, 0.22], [5.102, 6.147, 5.272], [1.774, 2.434, 4.261], [8.616, 7.609, 9.047], [6.734, 6.833, 2.468], [6.119, 7.128, 8.673], [6.108, 4.088, 3.886], [5.601, 0.535, 9.621], [3.563, 10.801, 8.725], [8.389, 1.313, 3.53], [8.221, 0.215, 9.22], [9.439, 3.743, 0.245], [2.078, 8.984, 9.768], [4.891, 1.608, 6.658], [0.149, 7.287, 9.002], [1.685, 6.778, 0.047], [6.429, 10.957, 2.393], [4.521, 3.223, 8.407], [7.164, 6.76, 0.091], [3.941, 1.555, 1.63], [5.559, 8.329, 6.669], [7.395, 1.586, 0.275], [10.452, 10.099, 5.045], [5.537, 3.858, 6.409], [9.781, 7.696, 4.138], [3.177, 10.896, 3.103], [4.824, 4.573, 1.984]], "Si": [[4.99, 0.756, 5.279], [7.408, 6.639, 9.532], [9.942, 7.927, 8.182], [9.146, 6.833, 5.34], [8.661, 3.996, 8.46], [9.552, 4.428, 1.73], [2.3, 10.589, 9.707], [7.399, 0.07, 3.688], [5.09, 4.574, 5.047], [4.409, 3.385, 9.999], [9.824, 9.271, 3.805], [3.625, 5.111, 1.079], [7.06, 0.354, 10.335], [6.007, 7.474, 5.375], [10.983, 10.94, 7.926], [0.945, 7.934, 10.23]]}}, "run_times": ["melt and quench on the learned potential PET-MAD-S 1.6, 6 runs (98 to 103 atoms): 3,578 to 7,460 s each on 4 vCPUs (AMD EPYC, Intel Xeon).", "r²SCAN+rVV10 relaxation in VASP, 6 runs (98 to 103 atoms): 198 to 1,278 s each on 16 vCPUs (AMD EPYC, Intel Xeon).", "r²SCAN response to a field in VASP, 4 runs (98 to 103 atoms): 693 to 1,843 s each on 16 vCPUs (AMD EPYC, Intel Xeon).", "r²SCAN+rVV10 force constants in VASP, 4 runs (98 to 103 atoms): 379 to 699 s each on 16 vCPUs (AMD EPYC, Intel Xeon).", "r²SCAN+rVV10 elastic constants in VASP, 6 runs (98 to 103 atoms): 739 to 949 s each on 16 vCPUs (AMD EPYC, Intel Xeon).", "HSE06 levels in VASP, 4 runs (98 to 103 atoms): 91 to 173 s each on 16 vCPUs (AMD EPYC, Intel Xeon).", "r²SCAN optical spectrum in VASP, 4 runs (98 to 103 atoms): 321 to 542 s each on 16 vCPUs (AMD EPYC, Intel Xeon).", "r²SCAN response to a field in VASP (again, by damped steps, as the Born charges had missed their sum rule), 2 runs (98 atoms): 947 to 1,131 s each on 16 vCPUs (AMD EPYC, Intel Xeon)."]}